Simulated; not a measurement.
{"formula": "NdTbCl3", "space_group": "C2/m", "property": "effective masses", "method": {"name": "r²SCAN+rVV10 without spin–orbit coupling or phonons, as the bare bands' conductivity masses, averaged over each edge's carriers at 300 K", "program": "Our DFT code and BoltzTraP2 26.3.1", "known_error": "We have no test with 4f electrons in the core, and in our tests against HSE06 with spin–orbit coupling, r²SCAN's mean masses were 8% off for the electrons of 12 semiconductors and 13% off for the holes of nine, which were mostly too light."}, "notes": ["A carrier's mass is the harmonic mean over directions.", "The distance to the next band is the least at one k-point, among the states within 0.1 eV of the edge.", "Real 4f levels, which are left out, can lie within the gap, and then take the place of a band edge.", "Coordinates of k are in the reciprocal axes of the conventional cell.", "The remaining notes are on the crystal's structure and ground state.", "Nd and Tb are calculated as trivalent, with their 4f electrons held in the core, so those moments and levels are left out. Their PAW files are pslibrary's, regenerated with an added f projector that was set by agreement with VASP.", "Nd is really divalent in salts such as its diiodide, but is held trivalent here. This crystal's salt-forming anions can't take three electrons from each Nd, so it may really hold Nd²⁺, with another gap, volume and energy, or lie above a mixture that does."], "caution": "Some of these results are doubtful; see the notes after them.", "structure": {"cell": {"a": 15.125, "b": 3.894, "c": 10.305, "beta": 117.19}, "sites": [["Nd", "4i", 0.139, 0, 0.2945], ["Tb", "4i", 0.4091, 0, 0.0518], ["Cl", "4i", 0.0555, 0, 0.742], ["Cl", "4i", 0.2294, 0, 0.1127], ["Cl", "4i", 0.3474, 0, 0.4865]], "relaxed_in": "r²SCAN+rVV10", "starting_structure": "a calculated one from the Alexandria database"}, "values": {"electron_mass_mₑ": 1.8, "electron_masses_by_direction_mₑ": {"along b": 1.0, "at 8° from c": 1.7, "at 8° from the normal to the bc plane": 9.3}, "electron_density_of_states_mass_mₑ": 4.3, "effective_density_of_conduction_states_at_300_K_per_cm3": 2.2e+20, "conduction_bottom_at": "near k = (0.69, 0.42, 0.05)", "distance_to_the_next_conduction_band_eV": 0.06, "hole_mass_mₑ": 2.1, "hole_masses_by_direction_mₑ": {"along b": 1.4, "along a": 1.5, "normal to the ab plane": 32}, "hole_density_of_states_mass_mₑ": 4.5, "effective_density_of_valence_states_at_300_K_per_cm3": 2.4e+20, "valence_top_at": "near k = (0, 0.33, 0.5)", "distance_to_the_next_valence_band_eV": 0.16}, "ground_state": {"method": "r²SCAN+rVV10", "program": "our DFT code", "energy_above_hull_meV_per_atom": 2, "magnetic_order_without_4f_moments": "none"}, "notes_on_the_results": {"notes": ["HSE06 puts the valence top near k = (0.05, 0.31, −0.27), so the holes' masses may differ from these."]}, "run_times": {"this_property": ["Our DFT code, r²SCAN+rVV10 single point with band energies, 5 runs (10 atoms, 96 k-points): from 14 s to 33 s (both of those: bands at 320 k-points) on 16 vCPUs (Intel Xeon), summing to 1.8 min.", "Our DFT code, r²SCAN+rVV10 single point with band energies (10 atoms, 96 k-points, bands at 1 k-point): 19 s on 4 vCPUs (Intel Xeon).", "BoltzTraP2, band interpolation and Boltzmann transport (10 atoms, 4 bands, 578 irreducible k-points): 5 s on 4 vCPUs (AMD EPYC).", "Together these used 30 vCPU-minutes."]}}